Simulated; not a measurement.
{"formula": "SrMn3(AsO4)3", "space_group": "Imma", "property": "orbital make-up of the electronic states", "method": {"name": "r²SCAN+U (U = 1.7 eV on Mn), with Löwdin's projections of the states", "program": "our DFT code", "known_error": "In our tests on eleven compounds of Cr to Ni, VASP's U, which acts on other orbitals than our DFT code's, gave the d states 1 to 9 points more of the valence edge, in one made the lowest empty state another band's, and moved the d states' centre up by up to 0.4 eV and the anion's p down by up to 0.6 in the five where those were compared, while another choice of orbitals often changes a share by 10 to 60% of itself."}, "notes": ["Our DFT code projects the states on free atoms' orbitals, made orthogonal by Löwdin's method, and our own script averages over energy, so counts and shares are approximate.", "A shell's centre is the mean energy of the middle 80% of its filled states, over all its element's atoms, and its marks are the means around their 10% and 90% points. Its count includes its share of the bonds, so a formally empty shell has one too.", "What a shell has below the lowest energy that is counted, as in the 2s bands of N, O and F, is left out, so its count can be short.", "Energies are from the valence-band top, and states are counted down to −12 eV, or −17 for As 4s. A shell may have gaps between its marks, so its centre is a mean and needn't be a level. Weight in a distant band can pull a mark far out, and the centre too.", "The U lowers the filled states of the shell that it acts on and raises the empty ones, so these figures depend on its size.", "The shares of the highest filled and the lowest empty state are means over any states that are degenerate with them. Those within 0.3 eV can differ, since a flatter band nearby can outweigh that state.", "The rest of the states lies in shells that aren't named, such as most elements' outer s, or in no orbital, as between the atoms. Most metals' empty p shells aren't projected on, so their neighbours' counts and shares take in part of that weight.", "The empty d shell of Sr is projected on for the shares, and not for the counts.", "The d shell of Sr is wide enough to take in part of the neighbours' states, so its weight in the filled states can be too high.", "The remaining notes are on the crystal's structure and ground state.", "In our tests on oxides of divalent Mn or Ni, the gap in r²SCAN with a U was mostly too narrow, by up to 1.8 eV.", "r²SCAN+U can choose the wrong magnetic order, or give one to a crystal that really has none."], "caution": "The crystal's structure or ground state is in some doubt; see the notes after the results.", "values": {"filled_shells": {"Mn 3d": {"electrons_per_atom": 5.1, "centre_eV": -2.87, "lower_mark_eV": -5.8, "upper_mark_eV": -0.5}, "As 4s": {"electrons_per_atom": 0.5, "centre_eV": -9.77, "lower_mark_eV": -10.0, "upper_mark_eV": -8.1}, "As 4p": {"electrons_per_atom": 1.2, "centre_eV": -6.04, "lower_mark_eV": -7.0, "upper_mark_eV": -3.5}, "O 2p": {"electrons_per_atom": 5.1, "centre_eV": -3.89, "lower_mark_eV": -7.1, "upper_mark_eV": -1.9}}, "shares_within_0.3_eV_of_the_valence_band_top_percent": {"Mn 3d": 55, "O 2p": 39, "As 4p": 1, "the rest": 4}, "shares_within_0.3_eV_of_the_conduction_band_bottom_percent": {"Mn 3d": 55, "O 2p": 34, "As 4p": 3, "As 4s": 1, "the rest": 7}, "shares_of_the_highest_filled_state_percent": {"Mn 3d": 53, "O 2p": 43, "As 4p": 1, "the rest": 3}, "shares_of_the_lowest_empty_state_percent": {"Mn 3d": 57, "O 2p": 31, "As 4p": 3, "the rest": 8}}, "structure": {"cell": {"a": 10.529, "b": 14.228, "c": 6.817}, "sites": [["Sr", "4e", 0, 0.25, 0.4169], ["Mn", "4a", 0, 0, 0], ["Mn", "8g", 0.25, 0.6338, 0.25], ["As", "4e", 0, 0.25, 0.9313], ["As", "8g", 0.25, 0.0735, 0.25], ["O", "8h", 0, 0.1546, 0.0756], ["O", "8i", 0.1223, 0.25, 0.7681], ["O", "16j", 0.1348, 0.0098, 0.8054], ["O", "16j", 0.1983, 0.1375, 0.4392]], "relaxed_in": "r²SCAN+U (U = 1.7 eV on Mn)", "starting_structure": "a guess, made by putting other elements into another crystal's structure, and relaxing or resizing it with learned potentials"}, "ground_state": {"method": "r²SCAN+U", "program": "our DFT code", "energy_above_hull_meV_per_atom": 0, "magnetic_order": "antiferromagnetic"}, "notes_on_the_results": {"notes": ["The remaining notes are on the crystal's structure and ground state.", "The electrons with a U may settle in several states, and this is the lowest that a search found in this cell."]}, "run_times": {"this_property": ["Our DFT code, r²SCAN+U single point with density of states, 2 runs (76 atoms, 45 k-points, 192-point k-mesh for the density of states, spin-polarised): 10 min each on 16 vCPUs (Intel Xeon).", "Of these, the runs added for the analysis of the shells (methods run: r²SCAN+U) used 2.7 vCPU-hours.", "Of these, the runs added for the analysis of the band edges (methods run: r²SCAN+U) used 2.7 vCPU-hours.", "A calculation may also rest on runs that weren't added for it."]}}